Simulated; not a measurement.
{"formula": "LaCuF6", "space_group": "R-3m", "property": "effective masses", "method": {"name": "r²SCAN without spin–orbit coupling or phonons, as the bare bands' conductivity masses, averaged over each edge's carriers at 300 K", "program": "The DFT code and BoltzTraP2 26.3.1"}, "notes": ["A carrier's mass is the harmonic mean over directions.", "The distance to the next band is the least at one k-point, among the states within 0.1 eV of the edge.", "The moments are held in their order, which a real crystal may have lost at 300 K. Another order, even of nearly the same energy, can halve or double a heavy mass.", "The magnetic cell is 4 times as large as the crystal's primitive cell. That folds the bands, so the next band can be the same one, brought from another wavevector.", "The remaining notes are on the crystal's structure and ground state.", "r²SCAN can choose the wrong magnetic order, or give one to a crystal that really has none."], "caution": "Some of these results are doubtful; see the notes after them.", "structure": {"cell": {"a": 7.012, "c": 6.741}, "sites": [["La", "3a", 0, 0, 0], ["Cu", "3b", 0, 0, 0.5], ["F", "18h", 0.1198, 0.8802, 0.6751]], "relaxed_in": "r²SCAN", "starting_structure": "a calculated one from the Alexandria database"}, "values": {"electron_mass_mₑ": 24, "electron_masses_by_direction_mₑ": {"in the ab plane": 20, "along c": 45}, "electron_density_of_states_mass_mₑ": 21, "effective_density_of_conduction_states_at_300_K_per_cm3": 2.4e+21, "distance_to_the_next_conduction_band_of_its_spin_eV": 0.0, "hole_mass_mₑ": 8.2, "hole_masses_by_direction_mₑ": {"in the ab plane": 9.7, "along c": 6.2}, "hole_density_of_states_mass_mₑ": 23, "effective_density_of_valence_states_at_300_K_per_cm3": 2.7e+21, "distance_to_the_next_valence_band_of_its_spin_eV": 0.0}, "ground_state": {"method": "r²SCAN", "program": "dft", "energy_above_hull_meV_per_atom": 33, "magnetic_order": "antiferromagnetic"}, "notes_on_the_results": {"notes": ["The gap of these bands, 2.17 eV, is well under HSE06's, 3.95, but HSE06 can overstate the gaps of such compounds, so either may be the nearer.", "The remaining notes are on the crystal's structure and ground state.", "The crystal's relaxation began in space group C2/m with 8 atoms in the primitive cell, and ended within 0.03 Å of the higher symmetry of space group R-3m.", "Without a U, the gap in r²SCAN of a compound with moments on an open d shell can be several times too narrow."], "on_the_method": {"known_error": "We have no test on magnets or on bands as narrow as its electrons' and holes', whose masses depend strongly on the functional, and whose real carriers often hop as small polarons."}}, "run_times": {"this_property": ["r²SCAN single point with band energies, 10 runs (32 atoms, 108 k-points, spin-polarised): from 19 s (bands at 1 k-point) to 83 s (bands at 160 k-points) on 16 vCPUs (AMD EPYC), summing to 9.9 min.", "BoltzTraP2, band interpolation and Boltzmann transport (32 atoms, 28 bands, 566 irreducible k-points): 14 s on 4 vCPUs (AMD EPYC).", "Together these used 2.7 vCPU-hours."]}}